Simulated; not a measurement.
{"formula": "SrMg4AgIn2", "space_group": "R-3m", "property": "Bader charges", "method": {"name": "r²SCAN, with Bader's analysis of the density", "program": "our DFT code", "known_error": "In our tests on over 100 crystals, our DFT code's and VASP's mean charges of an element differed by 0.01 e in the median, and by about 0.3 e at most, in perchlorates, where our DFT code's match a calculation with all the electrons."}, "notes": ["Sites are numbered by element in the order of the structure's list, and are given only where an element's atoms differ by 0.05 e or more.", "A Bader charge is not an oxidation state: in a salt it's usually smaller, and in an alloy it also counts how the atoms share the space.", "Our own script averages the atoms' charges, and gives any maximum of the density on a bond between two like atoms of a non-metal or metalloid to those atoms.", "Electrons between the atoms, as in an electride, count as an atom's unless the density has a maximum there."], "structure": {"cell": {"a": 4.911, "c": 28.399}, "sites": [["Sr", "3a", 0, 0, 0], ["Mg", "6c", 0, 0, 0.1354], ["Mg", "6c", 0, 0, 0.4062], ["Ag", "3b", 0, 0, 0.5], ["In", "6c", 0, 0, 0.2536]], "relaxed_in": "r²SCAN", "starting_structure": "a calculated one from the Alexandria database"}, "values": {"mean_charges_e": {"Sr": 1.27, "Mg": 1.32, "Ag": -2.09, "In": -2.24}, "charges_of_unlike_sites_e": {"Mg1": 1.46, "Mg2": 1.19}, "mean_basin_volumes_Å3": {"Sr": 22.2, "Mg": 9.8, "Ag": 38.0, "In": 49.0}}, "ground_state": {"method": "r²SCAN", "program": "our DFT code", "energy_above_hull_meV_per_atom": 106, "magnetic_order": "none"}, "run_times": {"this_property": ["Our DFT code, r²SCAN single point with Bader charges (8 atoms, 500 k-points): 10 s on 4 vCPUs (AMD EPYC)."]}}